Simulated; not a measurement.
{"formula": "ScAg3Au12", "space_group": "P4/mmm", "property": "electric field gradients and quadrupole couplings", "method": {"name": "r²SCAN", "program": "dft", "known_error": "In our tests on 74 crystals, 83 quadrupole couplings of various elements lay typically 10% from the measured ones, and within 25% four times in five, though small ones can be far off."}, "notes": ["The gradients are for atoms at rest. Vzz is the tensor's principal value of largest size. A coupling is the size of eQVzz/h, for the isotope's tabulated quadrupole moment Q (Stone, IAEA, INDC(NDS)-0833, 2021). A site's number counts its element's sites in the structure's order. The gradients are calculated with harder PAW data than usual, which can change the gradients at elements other than Au by about a tenth.", "Spin–orbit coupling is left out, which can move the gradients at and beside Au. In our tests it moved some heavy elements' by next to nothing, and Bi's in Bi₂Se₃ by over half."], "caution": "Some of these results are doubtful; see the notes after them.", "structure": {"cell": {"a": 4.146, "c": 16.365}, "sites": [["Sc", "1a", 0, 0, 0], ["Ag", "1b", 0, 0, 0.5], ["Ag", "2g", 0, 0, 0.2519], ["Au", "1c", 0.5, 0.5, 0], ["Au", "1d", 0.5, 0.5, 0.5], ["Au", "2h", 0.5, 0.5, 0.251], ["Au", "4i", 0, 0.5, 0.1246], ["Au", "4i", 0, 0.5, 0.3757]], "relaxed_in": "r²SCAN", "starting_structure": "a calculated one from the Alexandria database"}, "values": {"sites": {"Sc": {"Vzz_1e21_V_per_m2": 0.23, "asymmetry": 0.0, "isotope": "45Sc", "quadrupole_coupling_size_MHz": 1.21, "highest_NQR_line_MHz": 0.259}, "Ag1": {"Vzz_1e21_V_per_m2": null}, "Ag2": {"Vzz_1e21_V_per_m2": null}}}, "ground_state": {"method": "r²SCAN", "program": "dft", "energy_above_hull_meV_per_atom": 33, "magnetic_order": "none"}, "notes_on_the_results": {"notes": ["In 10²¹ V/m², Vzz comes out as −0.05 (asymmetry 0.00) at Ag1 and +0.13 (asymmetry 0.00) at Ag2. That isn't given as a value, since it changes much with the k-points.", "At Au3, a coarser mesh of k-points changes the gradient by 6%.", "At Au5, a coarser mesh of k-points changes the gradient by 22%.", "By Löwdin's projections, Au1's d orbitals hold 9.67 electrons, and dxy + dx²−y² − (dxz + dyz)/2 − dz² is −0.03, with z along the axis of Vzz; Au4's d orbitals hold 9.71 electrons, and dxy + dx²−y² − (dxz + dyz)/2 − dz² is −0.02, with z along the axis of Vzz; Au5's d orbitals hold 9.79 electrons, and dxy + dx²−y² − (dxz + dyz)/2 − dz² is +0.01, with z along the axis of Vzz. These counts move charge from anions to cations, so they compare only between sites with like neighbours, and to about 0.03 electron. A positive imbalance makes Vzz more positive, but uneven p orbitals, which aren't counted, often outweigh it.", "At Sc, a coarser mesh of k-points may change the gradient by up to a quarter, or by 0.04 × 10²¹ V/m² where it is small."]}, "run_times": {"this_property": ["r²SCAN single point with electric field gradients (16 atoms, 676 k-points, 800 eV cutoff): 1.8 min on 16 vCPUs (Intel Xeon).", "r²SCAN single point with electric field gradients (16 atoms, 288 k-points, 800 eV cutoff): 2.8 min on 4 vCPUs (Intel Xeon).", "r²SCAN single point (16 atoms, 768 k-points): 29 s on 16 vCPUs (AMD EPYC).", "Together these used 47 vCPU-minutes."]}}